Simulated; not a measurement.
{"formula": "Na2S", "space_group": "Fm-3m", "property": "the elastic constants, and the bulk, shear and Young's moduli", "method": {"name": "small strains, starting from the crystal as relaxed in RPBE", "program": "our DFT code", "run_in": "RPBE", "as_run": ["Our DFT code strained the relaxed crystal, in RPBE."], "in_general": "The cell is strained slightly along each independent direction, its atoms are relaxed, and the elastic constants are read from the stresses, in the ground state's own method and magnetic order. The moduli are Hill's means for a dense polycrystal at 0 K. They say how a perfect crystal gives at first, and nothing of when it yields or breaks. Our DFT code, VASP or ABINIT gives the forces and stresses, and our own scripts fit the constants to them. Outside our DFT code they also relax the atoms, and they correct VASP's stress for its cutoff."}, "notes": ["Our DFT code strained the relaxed crystal, in RPBE."], "structure": {"cell": {"a": 6.676}, "sites": [["Na", "8c", 0.25, 0.25, 0.25], ["S", "4a", 0, 0, 0]], "relaxed_in": "RPBE", "starting_structure": "a measured one from the Crystallography Open Database"}, "values": {"bulk_modulus_in_GPa": 25, "shear_modulus_in_GPa": 17, "Young's_modulus_in_GPa": 42}, "notes_on_the_results": {"notes": ["Elastic constants in GPa (atoms relaxed under strains of about 1%): C₁₁ = 50.1, C₁₂ = 13.0, C₄₄ = 16.1.", "A polycrystal, by Hill's mean: bulk modulus 25.4 GPa, shear modulus 17.1 GPa, Young's modulus 41.8 GPa, Poisson's ratio 0.23."]}, "run_times": {"this_calculation": ["Our DFT code, RPBE relaxation in a fixed cell for the elastic constants, 2 runs (3 atoms, 6×6×6 k-mesh, 3 steps): 2 s each on 4 vCPUs (AMD EPYC)."]}}